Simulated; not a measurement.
{"formula": "GaPSeS3", "space_group": "P1", "property": "point defect", "of": {"defect": "S on Se's site"}, "method": {"name": "HSE06 supercell at one k-point, with the atoms held where r²SCAN left them after a search in PBEsol, and corrected for its size", "program": "VASP 6.6.1, with our DFT code for the band gap and the permittivities, and pydefect 0.10.1 for the correction", "known_error": "This sort of defect wasn't checked systematically, but donors' levels deeper than 0.1 eV were 0.3 eV from measured ones on average, and anion vacancies' 0.5 eV; it binds localised holes less deeply than our study in r²SCAN, by up to 2 eV in the widest gaps."}, "notes": ["Charges from +2 to −2 were calculated, in a supercell of 48 atoms whose images lie 11.2 Å apart. There, at one mean-value k-point, away from Γ, VASP relaxed 17 defect structures with PBEsol, and then, with r²SCAN, the best at each charge that the defect held. A relaxation stops, often at its first step in the second functional, once it is predicted to gain under 4 meV more in the first or 8 meV in the second, and that gain is counted. One that runs out of steps may have up to 50 meV left. The size correction (after Kumagai and Oba) uses a static permittivity of 7.6 to 9.2 by axis.", "An electron that might trap itself beside it wasn't sought. Only the nearest neighbours are listed, so longer bonds may be left out.", "The remaining notes are on the crystal's structure and ground state.", "The gap in r²SCAN is typically 20 to 30% too narrow, by our tests."], "caution": "Some of these results are doubtful; see the notes after them.", "values": {"host_band_gap_eV": 3.14, "stable_charges": [0], "transition_levels": []}, "structure": {"cell": {"a": 5.611, "b": 5.718, "c": 5.937, "alpha": 117.49, "beta": 118.06, "gamma": 90.1}, "sites": [["Ga", "1a", 0, 0, 0], ["P", "1a", 0.2567, 0.7616, 0.5057], ["Se", "1a", 0.8854, 0.4092, 0.2509], ["S", "1a", 0.1543, 0.0935, 0.7446], ["S", "1a", 0.3552, 0.8577, 0.2605], ["S", "1a", 0.5937, 0.6569, 0.7444]], "relaxed_in": "r²SCAN", "starting_structure": "a calculated one from the Open Quantum Materials Database"}, "ground_state": {"method": "r²SCAN", "program": "our DFT code", "energy_above_hull_meV_per_atom": 3, "magnetic_order": "none"}, "notes_on_the_results": {"notes": ["VASP then ran HSE06 on four of the defect's structures and on the perfect cell, with the atoms held. Those are the states that were stable in r²SCAN or might become so, and the hybrid hasn't tested any other charge. The valence-band top is the perfect cell's highest level, moved by r²SCAN's step from its k-point to the true top, and the gap of 3.1 eV is HSE06's by our DFT code.", "The defect is neutral at every Fermi level, with no level found in the gap. No positive state was found to be stable in the gap (though the crossing (+1/0) lies only 0.14 eV inside the valence band). No negative state was found to be stable in the gap (though the crossing (0/−2) lies only 0.09 eV inside the conduction band).", "Counting from the valence-band top, the study from r²SCAN's energies, in the same gap, has (+1/0) at 0.04 eV. That study's energy at a charge of +1 isn't plain r²SCAN's, whose self-interaction tends to spread a carrier. The trapped hole's energy is taken from its orbital, as calculated in the same structure without that carrier.", "At a charge of 0, it has 1 P at 2.05 Å and 1 Ga at 2.30 Å, where Se had 1 P at 2.21 Å and 1 Ga at 2.41 Å.", "HSE06 often makes so wide a gap too narrow, by a few tenths of an eV or, in the widest, by over 2 eV, so levels may lie further from one edge or both than is given, and one just inside the true gap may be missed."]}, "run_times": {"this_property": ["Our DFT code, r²SCAN single point (6 atoms, 4×4×4 k-mesh): 14 s on 4 vCPUs (Intel Xeon).", "Our DFT code, HSE06 single point with band energies (6 atoms, 4×4×4 k-mesh, bands at 2 k-points): 35 s on 16 vCPUs (AMD EPYC).", "Our DFT code, r²SCAN single point with band energies (6 atoms, 5×5×5 k-mesh, bands at 4 k-points): 23 s on 4 vCPUs (Intel Xeon).", "Our DFT code, r²SCAN DFPT Γ-point phonons, permittivity and Born charges with their ground state (6 atoms, 120 k-points, further k-points of its own for the field's response): 30 s on 16 vCPUs (AMD EPYC).", "pydefect, finite-size charge corrections, 26 runs: 2 to 5 s each on 4 vCPUs, summing to 82 s.", "Its runs, timed or not, include those on the perfect crystal, and the semilocal search for the defect's structures."]}}